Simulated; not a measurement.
{"formula": "Y5Mo2O12", "space_group": "C2/m", "property": "band gap and magnetic moments under pressure", "method": {"name": "r²SCAN+U (U = 2.7 eV on Mo), from cells of slightly less and more volume with the shape and atoms relaxed, at 0 K", "program": "dft", "known_error": "In our tests of r²SCAN on nine mostly stiff crystals without moments, the gap's dE/d ln V was on average 1.0 eV from the measured one and its dE/dP 7 meV per GPa, though a soft crystal's error per GPa can be many times that, and those tests say nothing of a magnet's slopes."}, "notes": ["The remaining notes are on the crystal's structure and ground state.", "r²SCAN+U can choose the wrong magnetic order, or give one to a crystal that really has none."], "caution": "Some of these results are doubtful; see the notes after them.", "values": {"gap_slope_with_pressure_meV_per_GPa": -3.2, "gap_slope_with_log_volume_eV": 0.54, "least_direct_gap_slope_with_log_volume_eV": 0.31, "log_moment_slope_with_log_volume": 0.17, "hydrostatic_bulk_modulus_GPa": 171}, "structure": {"cell": {"a": 12.273, "b": 5.713, "c": 7.51, "beta": 108.03}, "sites": [["Y", "2a", 0, 0, 0], ["Y", "4i", 0.3056, 0, 0.1397], ["Y", "4i", 0.3148, 0, 0.6776], ["Mo", "4h", 0, 0.2171, 0.5], ["O", "4i", 0.0004, 0, 0.2953], ["O", "4i", 0.4993, 0, 0.3188], ["O", "8j", 0.1549, 0.2521, 0.0752], ["O", "8j", 0.1632, 0.2552, 0.5823]], "relaxed_in": "r²SCAN+U (U = 2.7 eV on Mo)", "starting_structure": "a measured one from the Crystallography Open Database"}, "ground_state": {"method": "r²SCAN+U", "program": "dft", "energy_above_hull_meV_per_atom": 0, "band_gap_eV": 0.94, "magnetic_order": "ferromagnetic", "kind_of_order_is_decided_in_this_method": false}, "notes_on_the_results": {"notes": ["With 2% less and more volume (steps of 0.02 in ln V), and the shape and atoms relaxed, in the same magnetic order, the pressure changes by +3.57 and −3.28 GPa, which is a bulk modulus of 171 GPa. Each 1% of volume changes a by 0.29%, b by 0.35% and c by 0.35%, and the angles too.", "The r²SCAN+U gap changes by −11 meV when squeezed and by +10 meV when stretched, so dE/d ln V is 0.54 eV and dE/dP is −3.2 meV per GPa.", "The least direct gap changes by −6 meV when squeezed and by +6 meV when stretched, so its dE/d ln V is 0.31 eV and its dE/dP is −1.8 meV per GPa.", "The integral of the spin density's size, which is 0.06 μB per atom, changes by −0.33% when squeezed and by +0.36% when stretched, so d ln m/d ln V is 0.17. The net moment doesn't change.", "A slope of under 1 eV in the volume is within the method's error, so even its sign is unsure.", "The remaining notes are on the crystal's structure and ground state.", "The magnetic order is undecided, since the lowest states are too close to rank with confidence.", "The gap depends on the order: in r²SCAN+U and on the same k-points, another state, with opposed spins and no net moment, has a gap that is 0.05 eV wider.", "Where a spin is spread over several atoms, as here, the gap in r²SCAN+U was mostly from a tenth to nearly all of HSE06's in our tests."]}, "run_times": {"this_property": ["r²SCAN+U relaxation in a fixed cell, 7 runs (19 atoms, 180 k-points, spin-polarised): from 28 s (1 step) to 4.2 min (6 steps) on 16 vCPUs, summing to 13 min.", "r²SCAN+U single point with band energies, 3 runs (19 atoms, 180 k-points, spin-polarised): from 17 s (bands at 48 k-points) to 32 s (bands at 62 k-points) on 16 vCPUs (AMD EPYC), summing to 67 s.", "Together these used 3.9 vCPU-hours."]}}